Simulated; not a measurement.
{"formula": "Ba3Pd4Ge4", "space_group": "Immm", "property": "Bader charges", "method": {"name": "r²SCAN, with Bader's analysis of the density", "program": "our DFT code", "known_error": "In our tests on over 100 crystals, our DFT code's and VASP's mean charges of an element differed by 0.01 e in the median, and by about 0.3 e at most, in perchlorates, where our DFT code's match a calculation with all the electrons."}, "notes": ["Sites are numbered by element in the order of the structure's list, and are given only where an element's atoms differ by 0.05 e or more.", "A Bader charge is not an oxidation state: in a salt it's usually smaller, and in an alloy it also counts how the atoms share the space.", "Our own script averages the atoms' charges, and gives any maximum of the density on a bond between two like atoms of a non-metal or metalloid to those atoms.", "Electrons between the atoms, as in an electride, count as an atom's unless the density has a maximum there."], "structure": {"cell": {"a": 4.482, "b": 4.668, "c": 25.175}, "sites": [["Ba", "2a", 0, 0, 0], ["Ba", "4j", 0.5, 0, 0.1466], ["Pd", "4i", 0, 0, 0.2475], ["Pd", "4j", 0.5, 0, 0.3983], ["Ge", "4i", 0, 0, 0.4511], ["Ge", "4j", 0.5, 0, 0.2951]], "relaxed_in": "r²SCAN", "starting_structure": "a calculated one from the Open Quantum Materials Database"}, "values": {"mean_charges_e": {"Ba": 1.28, "Pd": -0.66, "Ge": -0.3}, "charges_of_unlike_sites_e": {"Pd1": -0.56, "Pd2": -0.76, "Ge1": -0.58, "Ge2": -0.01}, "mean_basin_volumes_Å3": {"Ba": 26.1, "Pd": 23.7, "Ge": 22.5}}, "ground_state": {"method": "r²SCAN", "program": "our DFT code", "energy_above_hull_meV_per_atom": 51, "magnetic_order": "none"}, "run_times": {"this_property": ["Our DFT code, r²SCAN single point with Bader charges (11 atoms, 432 k-points): 21 s on 16 vCPUs (AMD EPYC)."]}}